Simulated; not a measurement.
{"formula": "KLi2LaBr6", "space_group": "R3", "property": "refractive index and optical absorption", "method": {"name": "r²SCAN+rVV10 by independent particles, moved to HSE06's gap, without excitons, local fields, phonons or spin–orbit coupling", "program": "dft", "known_error": "In our tests on 54 crystals with direct gaps over 1.2 eV, it missed the refractive index measured below the gap by 3% on average, while Abbe numbers were about a quarter too high, and absorption near the edge was often only half the measured."}, "notes": ["r²SCAN+rVV10 misplaces the f levels of La, so the transitions from or to them are unreliable.", "The onsets rest on HSE06's gap, which is too narrow in such halides, and leave out excitons, which lower a real edge and so take back part of that error. In our tests on five, that gap lay from 1.5 eV under the measured edge of absorption to 0.3 above it.", "The remaining notes are on the crystal's structure and ground state.", "The gap of a halide in r²SCAN+rVV10 is typically 25 to 35% too narrow, by our tests."], "caution": "Some of these results are doubtful; see the notes after them.", "structure": {"cell": {"a": 7.303, "c": 19.095}, "sites": [["K", "3a", 0, 0, 0], ["Li", "3a", 0, 0, 0.2156], ["Li", "3a", 0, 0, 0.7211], ["La", "3a", 0, 0, 0.5202], ["Br", "9b", -0.0008, 0.3743, 0.4617], ["Br", "9b", 0.087, 0.7485, 0.2929]], "relaxed_in": "r²SCAN+rVV10", "starting_structure": "a calculated one from the Alexandria database"}, "values": {"refractive_index_at_long_wavelengths": 1.77, "electronic_permittivity": 3.14, "refractive_index_at_589_nm": 1.8, "refractive_index_at_589_nm_by_polarisation": {"across c": 1.81, "along c": 1.79}, "birefringence_at_long_wavelengths": 0.014, "birefringence_at_589_nm": 0.015, "abbe_number": 36, "onset_of_direct_absorption_at_1_per_μm_eV": 5.59, "onset_above_band_gap_eV": 0.06, "onset_of_direct_absorption_at_10_per_μm_eV": 5.66, "direct_absorption_at_589_nm_per_μm": 0, "efficiency_of_an_ideal_solar_cell_0.5_μm_thick_by_direct_absorption_percent": 0.0}, "ground_state": {"method": "r²SCAN+rVV10", "program": "dft", "energy_above_hull_meV_per_atom": 65, "magnetic_order": "none"}, "notes_on_the_results": {"notes": ["Every transition is moved up by 1.37 eV, which makes the least direct gap 5.54 eV, as in HSE06. That is also its band gap, to within 0.02 eV.", "The transition across r²SCAN+rVV10's least direct gap, at Γ, is weak: its Kane energy 2|p|²/m is 0.02 eV, as a mean over polarisations (0.00 across c and 0.05 along c). The first transition at that point whose mean Kane energy is 1 eV or more lies 0.95 eV higher.", "The polarisations' onsets lie close together: their spread, from where one reaches 1 per μm to where all do, is 0.02 eV.", "Up to 13 eV, the mean ε₂, smoothed by 0.1 eV, has peaks of 1.2 at 5.8 eV, 2.7 at 6.6 eV, 4.6 at 8.5 eV and 4.7 at 9.5 eV.", "Spin–orbit coupling, which is left out, narrows the least direct gap by 0.16 eV, and may move the onsets by as much."]}, "run_times": {"this_property": ["HSE06 single point with band energies (10 atoms, 16 k-points, bands at 2 k-points): 19 s on 16 vCPUs (Intel Xeon).", "r²SCAN+rVV10 single point with independent-particle optics (10 atoms, 4×4×4 k-mesh, 99 bands, k·p interpolation between the k-points): 92 s on 4 vCPUs (Intel Xeon).", "r²SCAN+rVV10 single point with independent-particle optics (10 atoms, 4×4×4 k-mesh, 1 k-point for the optics, 38 empty bands): 69 s on 4 vCPUs (Intel Xeon).", "Together these used 16 vCPU-minutes."]}}